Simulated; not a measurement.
{"formula": "AgZn3InS5", "space_group": "P1", "property": "Raman spectrum", "method": {"name": "harmonic modes at Γ, from force constants, Born charges and Raman tensors by perturbation theory in r²SCAN, with Placzek's formula for a powder's areas at 532 nm and 300 K, off resonance", "program": "The DFT code, with our own scripts for the modes, their symmetries and their areas", "known_error": "In our tests on 40 insulators, half of 110 measured Raman lines were met within 1.4%, and nine in ten within 7%; the line of largest area was the one that is measured strongest in 8 of 10 crystals (whose spectra we took from memory), and no efficiency was set against a measured one."}, "notes": ["Strongest means of largest area. Widths aren't calculated, and a narrow line may stand taller.", "Only a few kinds of bond are examined in naming a mode's motion, so it may also stretch others.", "Stability away from Γ wasn't calculated.", "The remaining notes are on the crystal's structure and ground state.", "r²SCAN puts Cu's and Ag's filled d levels too high, so such a compound's gap is typically 0.6 to 1.1 eV too narrow, and can close."], "caution": "Some of these results are doubtful; see the notes after them.", "values": {"lines_allowed_by_symmetry": 57, "strongest_line_cm-1": 242, "strongest_line_percent_of_area": 9, "strongest_line_efficiency_1e-9_per_cm_per_sr": 170, "total_efficiency_1e-9_per_cm_per_sr": 1900, "lines": [{"frequency_cm-1": 45, "symmetry": "A", "area_percent_of_strongest": null, "kinetic_energy_and_motion": "Ag 66%"}, {"frequency_cm-1": 47, "symmetry": "A", "area_percent_of_strongest": null, "kinetic_energy_and_motion": "Ag 70%"}, {"frequency_cm-1": 55, "symmetry": "A", "area_percent_of_strongest": 1, "kinetic_energy_and_motion": "Ag 77%"}, {"frequency_cm-1": 57, "symmetry": "A", "area_percent_of_strongest": 7, "kinetic_energy_and_motion": "Ag 55%, Zn 18%"}, {"frequency_cm-1": 60, "symmetry": "A", "area_percent_of_strongest": 8, "kinetic_energy_and_motion": "Ag 61%, Zn 16%"}, {"frequency_cm-1": 64, "symmetry": "A", "area_percent_of_strongest": 12, "kinetic_energy_and_motion": "Ag 50%, Zn 24%"}, {"frequency_cm-1": 68, "symmetry": "A", "area_percent_of_strongest": 3, "kinetic_energy_and_motion": "In 40%, Zn 30%, S 17%"}, {"frequency_cm-1": 69, "symmetry": "A", "area_percent_of_strongest": 7, "kinetic_energy_and_motion": "In 43%, Zn 24%, Ag 17%"}, {"frequency_cm-1": 74, "symmetry": "A", "area_percent_of_strongest": 4, "kinetic_energy_and_motion": "In 34%, Zn 30%, Ag 19%"}, {"frequency_cm-1": 77, "symmetry": "A", "area_percent_of_strongest": 13, "kinetic_energy_and_motion": "Zn 61%, S 19%"}, {"frequency_cm-1": 86, "symmetry": "A", "area_percent_of_strongest": 9, "kinetic_energy_and_motion": "Zn 61%, In 16%, S 15%"}, {"frequency_cm-1": 88, "symmetry": "A", "area_percent_of_strongest": 4, "kinetic_energy_and_motion": "Zn 55%, In 26%, S 16%"}, {"frequency_cm-1": 92, "symmetry": "A", "area_percent_of_strongest": 1, "kinetic_energy_and_motion": "Zn 62%, In 23%"}, {"frequency_cm-1": 95, "symmetry": "A", "area_percent_of_strongest": 6, "kinetic_energy_and_motion": "Zn 60%, In 25%"}, {"frequency_cm-1": 98, "symmetry": "A", "area_percent_of_strongest": 6, "kinetic_energy_and_motion": "Zn 77%"}, {"frequency_cm-1": 102, "symmetry": "A", "area_percent_of_strongest": 2, "kinetic_energy_and_motion": "Zn 73%"}, {"frequency_cm-1": 106, "symmetry": "A", "area_percent_of_strongest": 3, "kinetic_energy_and_motion": "Zn 67%, In 19%"}, {"frequency_cm-1": 110, "symmetry": "A", "area_percent_of_strongest": 5, "kinetic_energy_and_motion": "Zn 76%"}, {"frequency_cm-1": 129, "symmetry": "A", "area_percent_of_strongest": 10, "kinetic_energy_and_motion": "Zn 60%, S 18%"}, {"frequency_cm-1": 133, "symmetry": "A", "area_percent_of_strongest": 2, "kinetic_energy_and_motion": "Zn 57%, S 19%, In 18%"}, {"frequency_cm-1": 147, "symmetry": "A", "area_percent_of_strongest": 5, "kinetic_energy_and_motion": "Zn 67%"}, {"frequency_cm-1": 150, "symmetry": "A", "area_percent_of_strongest": 12, "kinetic_energy_and_motion": "Zn 59%, In 15%"}, {"frequency_cm-1": 157, "symmetry": "A", "area_percent_of_strongest": 12, "kinetic_energy_and_motion": "Zn 63%"}, {"frequency_cm-1": 160, "symmetry": "A", "area_percent_of_strongest": 11, "kinetic_energy_and_motion": "Zn 61%, In 18%"}, {"frequency_cm-1": 162, "symmetry": "A", "area_percent_of_strongest": 2, "kinetic_energy_and_motion": "Zn 68%"}, {"frequency_cm-1": 165, "symmetry": "A", "area_percent_of_strongest": 8, "kinetic_energy_and_motion": "Zn 74%"}, {"frequency_cm-1": 180, "symmetry": "A", "area_percent_of_strongest": 3, "kinetic_energy_and_motion": "Zn 85%"}, {"frequency_cm-1": 229, "symmetry": "A", "area_percent_of_strongest": 29, "kinetic_energy_and_motion": "S 83%"}, {"frequency_cm-1": 237, "symmetry": "A", "area_percent_of_strongest": 78, "kinetic_energy_and_motion": "S 77%, Zn 17%"}, {"frequency_cm-1": 242, "symmetry": "A", "area_percent_of_strongest": 100, "kinetic_energy_and_motion": "S 81%, Zn 15%"}, {"frequency_cm-1": 244, "symmetry": "A", "area_percent_of_strongest": 42, "kinetic_energy_and_motion": "S 76%, Zn 17%"}, {"frequency_cm-1": 245, "symmetry": "A", "area_percent_of_strongest": 47, "kinetic_energy_and_motion": "S 76%, Zn 16%"}, {"frequency_cm-1": 248, "symmetry": "A", "area_percent_of_strongest": 62, "kinetic_energy_and_motion": "S 82%"}, {"frequency_cm-1": 251, "symmetry": "A", "area_percent_of_strongest": 39, "kinetic_energy_and_motion": "S 77%, Zn 19%"}, {"frequency_cm-1": 259, "symmetry": "A", "area_percent_of_strongest": 11, "kinetic_energy_and_motion": "S 81%, Zn 17%; stretches Zn–S"}, {"frequency_cm-1": 268, "symmetry": "A", "area_percent_of_strongest": 11, "kinetic_energy_and_motion": "S 84%; stretches Zn–S"}, {"frequency_cm-1": 276, "symmetry": "A", "area_percent_of_strongest": 8, "kinetic_energy_and_motion": "S 84%; stretches Zn–S"}, {"frequency_cm-1": 278, "symmetry": "A", "area_percent_of_strongest": 10, "kinetic_energy_and_motion": "S 82%, Zn 15%; stretches Zn–S"}, {"frequency_cm-1": 283, "symmetry": "A", "area_percent_of_strongest": 7, "kinetic_energy_and_motion": "S 81%; stretches Zn–S"}, {"frequency_cm-1": 287, "symmetry": "A", "area_percent_of_strongest": 13, "kinetic_energy_and_motion": "S 79%, Zn 17%; stretches Zn–S"}, {"frequency_cm-1": 290, "symmetry": "A", "area_percent_of_strongest": 11, "kinetic_energy_and_motion": "S 80%, Zn 16%; stretches Zn–S"}, {"frequency_cm-1": 297, "symmetry": "A", "area_percent_of_strongest": 8, "kinetic_energy_and_motion": "S 86%; stretches Zn–S"}, {"frequency_cm-1": 300, "symmetry": "A", "area_percent_of_strongest": 19, "kinetic_energy_and_motion": "S 83%, Zn 15%; stretches Zn–S"}, {"frequency_cm-1": 303, "symmetry": "A", "area_percent_of_strongest": 62, "kinetic_energy_and_motion": "S 88%; stretches Zn–S"}, {"frequency_cm-1": 308, "symmetry": "A", "area_percent_of_strongest": 11, "kinetic_energy_and_motion": "S 89%; stretches Zn–S"}, {"frequency_cm-1": 311, "symmetry": "A", "area_percent_of_strongest": 15, "kinetic_energy_and_motion": "S 87%; stretches Zn–S"}, {"frequency_cm-1": 314, "symmetry": "A", "area_percent_of_strongest": 25, "kinetic_energy_and_motion": "S 86%; stretches Zn–S"}, {"frequency_cm-1": 318, "symmetry": "A", "area_percent_of_strongest": 65, "kinetic_energy_and_motion": "S 92%; stretches Zn–S"}, {"frequency_cm-1": 321, "symmetry": "A", "area_percent_of_strongest": 48, "kinetic_energy_and_motion": "S 87%; stretches In–S and Zn–S"}, {"frequency_cm-1": 323, "symmetry": "A", "area_percent_of_strongest": 36, "kinetic_energy_and_motion": "S 89%; stretches Zn–S"}, {"frequency_cm-1": 324, "symmetry": "A", "area_percent_of_strongest": 46, "kinetic_energy_and_motion": "S 92%; stretches Zn–S"}, {"frequency_cm-1": 328, "symmetry": "A", "area_percent_of_strongest": 31, "kinetic_energy_and_motion": "S 90%; stretches Zn–S"}, {"frequency_cm-1": 335, "symmetry": "A", "area_percent_of_strongest": 17, "kinetic_energy_and_motion": "S 91%; stretches Zn–S and In–S"}, {"frequency_cm-1": 336, "symmetry": "A", "area_percent_of_strongest": 16, "kinetic_energy_and_motion": "S 88%; stretches In–S and Zn–S"}, {"frequency_cm-1": 338, "symmetry": "A", "area_percent_of_strongest": 32, "kinetic_energy_and_motion": "S 90%; stretches Zn–S"}, {"frequency_cm-1": 339, "symmetry": "A", "area_percent_of_strongest": 21, "kinetic_energy_and_motion": "S 88%; stretches In–S and Zn–S"}, {"frequency_cm-1": 346, "symmetry": "A", "area_percent_of_strongest": 5, "kinetic_energy_and_motion": "S 86%; stretches Zn–S and In–S"}], "optical_modes_by_where_symmetry_allows_them": {"Raman and infrared": "57A"}, "mean_electronic_permittivity": 5.78}, "structure": {"cell": {"a": 6.433, "b": 6.788, "c": 10.397, "alpha": 70.84, "beta": 89.95, "gamma": 89.91}, "sites": [["Ag", "1a", 0, 0, 0], ["Ag", "1a", 0.498, 0.5224, 0.6046], ["Zn", "1a", 0.0013, 0.1942, 0.5921], ["Zn", "1a", 0.4951, 0.9396, 0.7926], ["Zn", "1a", 0.4966, 0.3366, 0.0077], ["Zn", "1a", 0.496, 0.1272, 0.4069], ["Zn", "1a", 0.9893, 0.3921, 0.2111], ["Zn", "1a", 0.9945, 0.8012, 0.4052], ["In", "1a", 0.4966, 0.7371, 0.1987], ["In", "1a", 0.9962, 0.603, 0.803], ["S", "1a", 0.3585, 0.8151, 0.3969], ["S", "1a", 0.3602, 0.1768, 0.5982], ["S", "1a", 0.3605, 0.3867, 0.2072], ["S", "1a", 0.3802, 0.6019, 0.8181], ["S", "1a", 0.3932, 0.0177, 0.9891], ["S", "1a", 0.8579, 0.9498, 0.785], ["S", "1a", 0.8591, 0.3456, 0.0143], ["S", "1a", 0.8622, 0.1266, 0.4004], ["S", "1a", 0.8807, 0.7168, 0.2165], ["S", "1a", 0.8926, 0.5239, 0.596]], "relaxed_in": "r²SCAN", "starting_structure": "a calculated one from the Materials Project"}, "ground_state": {"method": "r²SCAN", "program": "dft", "energy_above_hull_meV_per_atom": 15, "magnetic_order": "none"}, "notes_on_the_results": {"notes": ["Its lines under 50 cm⁻¹ aren't counted among the strongest, in the shares or in the efficiencies. They lie close to the laser's own line, and their areas go nearly as the inverse square of an unsure frequency. As calculated, and in percent of the strongest line above 50 cm⁻¹, those areas are 24 at 45 and 27 at 47 cm⁻¹.", "The line at 237 cm⁻¹ is 78% as strong as the strongest, so the calculation's error could make them change places.", "A spectrum might not resolve the strongest and the line at 243.7 cm⁻¹. As one line, they would have an efficiency of 246 × 10⁻⁹ per cm and steradian, but only vibrations that symmetry makes equal count as one line here.", "In the vibration at 242 cm⁻¹, with the largest move of an atom taken as 0.1 Å, the first-order changes of length include −0.06 to +0.07 Å for Zn–S (2.30 to 2.40 Å long, and changing most at 2.34), −0.02 to +0.03 Å for In–S (2.45 to 2.51 Å long, and changing most at 2.46) and −0.10 to +0.09 Å for Ag–S (2.53 to 2.57 Å long, and changing most at 2.56).", "For the three strongest lines above 50 cm⁻¹, the sites with at least 15% of the kinetic energy are: S4 (25%) in the A line at 242 cm⁻¹; S7 (29%) in the A line at 237 cm⁻¹; S9 (40%) and S7 (17%) in the A line at 318 cm⁻¹. An element's sites are numbered in the structure's order.", "With a least direct gap of only 1.74 eV in r²SCAN, the Raman strengths are rough, and in our test a gap of 1.2 eV gave ZnO the wrong strongest line. They grow fast as a gap narrows, so any error in the gap shows in them, and a laser of 2.33 eV that is near the real gap, or above it, gives other strengths, by resonance.", "Polar modes are given at their transverse frequencies, with only the Raman area that is scattered within about 15 cm⁻¹ of those. Their longitudinal and oblique waves scatter at other frequencies, up to 352 cm⁻¹, and are left out of the lines, the total and the shares."]}, "run_times": {"this_property": ["r²SCAN DFPT Γ-point phonons, permittivity and Born charges with their ground state (20 atoms, 36 k-points, further k-points of its own for the field's response): 11 s on one H100 GPU.", "r²SCAN DFPT Raman tensors and χ⁽²⁾ with their ground state (20 atoms, 48 k-points, 168-point k-mesh for the density and further k-points of its own for the field's response): 33 min on 16 vCPUs (AMD EPYC).", "Together these used 8.8 vCPU-hours and 11 s of an H100."]}}